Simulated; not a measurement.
{"subject": "A step of wet etching: the Zr–N bond of ZrF₃–NH₂, attacked in water by water, with 3 further water molecules", "context": "The cluster is a free molecule that stands for one site of the oxidised surface of a nitride of Zr, with no lattice to hold it. A metal starts with at most four neighbours here, fewer than it has in many solids, and so may react far more easily than its film. Its levels include its uptake of water, which is taken to be fast, so they aren't like for like with a nonmetal's. It can take up only the case's own few waters, which it shares with any second metal, so it may still have too few. The etchant is met in rinses and every aqueous bath. Clusters and etchants are crossed systematically, so this needn't be a workable etch, and one step's rate isn't a film's etch rate.", "cluster_smiles": "[F][Zr:1]([F])([F])[NH2:2]", "etchant_smiles": "[OH2:3]", "numbered_atoms": "1 is the centre, 2 leaves it, and 3 or an atom like it attacks. Protons on N, O, S and halogens are free to move, so the names are of the starting forms.", "total_charge": 0, "method": {"search": "A learned potential (OrbMol-v2), with a correction for the solvent that we fitted to DFT, searched at random for the complexes, intermediates and saddles, with protons passing directly or by way of the other molecules. It kept only paths on which the named etchant breaks the named bond, though a water may bind the centre too, and which leave the cluster's other bonds whole. So an attack by another of the molecules, on another bond or on a capping group may be faster. Most of that search ran on a quicker network that we taught to copy the potential, which then refined the lowest. A second search tried more of the waters on each metal, and other ways of sharing them and their protons, at the minima and saddles of the likelier paths, and a third did so again at those that then seemed to decide the barrier. DFT converged those that seemed clearly lower, and ωB97M-V chose among them. B3LYP-D4 binds each of a metal's ligands about 10 kJ/mol more weakly than ωB97M-V. That, and its liking for H₃O⁺, were then allowed for in choosing those forms, the paths and the side wells. All structures are closed shells, so no path by way of radicals, or of the solid's own electrons and holes, was searched.", "structures_and_vibrations": "B3LYP-D4 in PySCF, in a C-PCM continuum of water with SMD's radii (but at least 2 Å for metals), then converged the lowest candidates, followed each saddle downhill to both its ends by relaxations in short steps, and gave the vibrations, by differences of its forces. Its basis is def2-SVP on H to F, and def2-TZVP on heavier atoms without the main groups' f functions, with diffuse functions on N, chalcogens and halogens. Every structure, vibration and energy here is from DFT or beyond. ", "energies": "Final energies are single points by PySCF, in the def2-TZVPD basis with density fitting, in SMD's continuum of water at 25 °C, with SMD18's radii for Br and I and at least 2 Å for each metal. Elements past Kr have def2's scalar-relativistic core potentials, and there is no other relativity, no spin–orbit coupling and no counterpoise correction. The second continuum is C-PCM, with 1.2 times the van der Waals radii (1.32 Å for H, and at least 2.4 Å for metals) and no surface tensions. The values in a vacuum are on the same structures. There most ions with two or more negative charges don't bind their last electrons, which only the basis holds in. CCSD(T) is a composite estimate of its basis limit in a vacuum, with ωB97M-V's solvation energy added: Hartree–Fock in quadruple zeta, MP2's correlation extrapolated from triple and quadruple zeta (both by PySCF), and Psi4's DLPNO-CCSD(T) less its local MP2 in triple zeta, with its normal cut-offs, but for a tight one on pairs and looser ones on triples. The bases are jun-cc-pV(n+d)Z for H, B to F and Al to Cl, cc-pwCVnZ for the d block, and aug-cc-pwCVnZ less its highest diffuse shell for the heavier p block, with core potentials from Cu on. The d block's outer cores and the heavier p block's d shells are correlated, and other cores are frozen. On 14 small reactions of ours, the local approximation was 0.014 eV (0.6% of their mean size) from canonical CCSD(T) on average, and at most 0.04 eV (3%), and bound every complex a little too weakly.", "charges_and_bond_orders": "Charges, Wiberg's bond orders (both in intrinsic atomic orbitals) and frontier levels are ωB97M-V's in SMD. Atoms are numbered by their lines in that point's own structure, and angles are in degrees.", "free_energies": "A free energy adds to each method's energy the zero-point and thermal terms of a rigid rotor and harmonic oscillator, with Grimme's free-rotor entropy for soft modes, at 1 mol/L. Each state is the lowest arrangement that was found for it, with no symmetry number or entropy of conformers, so values are for one bond. Changes of conformer and of hydrogen bonds, the moves of protons away from an intermediate's centre or within the reactants' and products' complexes, and a metal's uptake of water are all taken to be fast.", "barriers_and_rates": "The barrier is the largest rise in free energy along the path, from the separate reactants, their complex, or any intermediate that is reached before that rise's top. B3LYP-D4, with estimated thermal terms, judges which minima off the path are so reached. But where such a minimum seemed deep enough to raise the barrier, and its way in lay within about 30 kJ/mol of that top, ωB97M-V at 25 °C settles it for all methods. Every method's barrier is along the path that is lowest by ωB97M-V, which needn't be its own lowest. Rates are Eyring's, with no tunnelling or recrossing. The continuum is that of pure water at 25 °C at every temperature, which is a rough stand-in for a hot or concentrated bath, and its own entropy is counted in the energy. Bringing molecules together costs a gas's entropy here, so a barrier from the separate reactants probably grows too fast with temperature, by roughly 15 kJ/mol in 100 K, and these rates give no reliable activation energy."}, "known_errors": "These calculations missed their check against measurements, in every method. On 31 measured rates of molecules in water, ωB97M-V's barriers are 13 kJ/mol (17%) off on average, which is over a hundredfold in rate. It orders 49 of 53 clearly different pairs of molecules' rates rightly, but its differences are about as far off as the measured ones are large. Against 19 etch rates of Si, Ge and their compounds, each taken as one site's barrier, it's 27 kJ/mol (30%) off, and orders only 16 of 21 clear pairs rightly, so it doesn't predict selectivities. Its 22 activation energies are 30 kJ/mol (51%) too low on average. No molecule tested an oxidation, fluoride's attack on Si, or any bond of Si or Ge but Si–O, and nothing tested HfO₂, ZrO₂, a low-k film or any III–V compound but AlN. For metals, ωB97M-V's barriers are 15 kJ/mol (29%) too low on average for eight exchanges on dissolved Al and Ga. Against nine etch rates of metals' oxides they are 44 (54%) too low, and order only 8 of 14 clear pairs rightly. In our own tests, three new searches in place of the one, with an earlier and less thorough way of following them up, moved 102 barriers by 4 kJ/mol (6%) on average, 13 of them by over 10, and by at most 26. Converging and vibrating the structures again in a triple-zeta basis on every atom moved 21 smaller cases' barriers by 1.2 kJ/mol (1.4%) on average, and by at most 4. The forces leave out the grid's response. Adding it, on a finer grid, moved 34 structures' free energies by 0.3 kJ/mol on average (0.4% of a typical barrier), and by at most 3.", "separate_reactants": {"about": "The zero of every level is the cluster alone at 1 mol/L, and the etchant together with its waters at 13.8 mol/L, which is pure water's 55.3 shared among such clusters, each in the continuum. Its metal has taken up no more water there, so the other levels include any that it then binds.", "cluster": {"centre": "Zr2", "centre's_charge": 2.0, "centre's_neighbours": [{"atoms": "Zr2–N1", "group": "NH₂, which leaves", "length_ang": 2.019, "bond_order": 1.03, "charge": -0.97, "hydrogen_bonds_accepted": 0}, {"atoms": "Zr2–F3", "group": "F", "length_ang": 1.951, "bond_order": 0.75, "charge": -0.55, "hydrogen_bonds_accepted": 0, "angle_from_the_leaving_atom": 108}, {"atoms": "Zr2–F4", "group": "F", "length_ang": 1.948, "bond_order": 0.76, "charge": -0.55, "hydrogen_bonds_accepted": 0, "angle_from_the_leaving_atom": 109}, {"atoms": "Zr2–F5", "group": "F", "length_ang": 1.958, "bond_order": 0.73, "charge": -0.56, "hydrogen_bonds_accepted": 0, "angle_from_the_leaving_atom": 107}], "highest_filled_eV": -9.881, "lowest_empty_eV": 0.636}, "etchant_with_its_waters": {"molecules": "4 H₂O", "highest_filled_eV": -11.552}}, "mechanism": "hydrolysis, in which the metal's uptake of water isn't counted as a step of its own", "lowest_path_found": [{"point": "the reactants' complex", "molecules": "ZrH₆NO₂F₃ + 2 H₂O", "free_energy_at_25_C_kJ_per_mol": {"ωB97M-V": -149.1, "PBE0-D3(BJ)": -134.4, "r²SCAN-D4": -148.0, "LC-ωPBE-D3(BJ)": -149.2, "CCSD(T)": -149.7, "ωB97M-V in C-PCM": -176.9}, "energy_without_thermal_terms_by_ωB97M-V_kJ_per_mol": -199.8, "centre": "Zr2", "centre's_charge": 1.81, "centre's_neighbours": [{"atoms": "Zr2–N5", "group": "NH₃, which leaves", "length_ang": 2.381, "bond_order": 0.34, "charge": -0.81, "hydrogen_bonds_accepted": 0}, {"atoms": "Zr2–F1", "group": "F", "length_ang": 1.993, "bond_order": 0.68, "charge": -0.58, "hydrogen_bonds_accepted": 0, "angle_from_the_leaving_atom": 170}, {"atoms": "Zr2–F3", "group": "F", "length_ang": 2.031, "bond_order": 0.57, "charge": -0.59, "hydrogen_bonds_accepted": 1, "angle_from_the_leaving_atom": 82}, {"atoms": "Zr2–F4", "group": "F", "length_ang": 2.0, "bond_order": 0.65, "charge": -0.6, "hydrogen_bonds_accepted": 0, "angle_from_the_leaving_atom": 86}, {"atoms": "Zr2–O6", "group": "OH₂", "length_ang": 2.284, "bond_order": 0.33, "charge": -0.73, "hydrogen_bonds_accepted": 0, "angle_from_the_leaving_atom": 81}, {"atoms": "Zr2–O9", "group": "OH", "length_ang": 1.949, "bond_order": 0.98, "charge": -0.8, "hydrogen_bonds_accepted": 0, "angle_from_the_leaving_atom": 88}]}, {"point": "saddle 1", "what": "Between the two ends of its descents, Zr2–N5 breaks.", "unstable_mode_per_cm": "154i", "that_mode_mostly_changes": ["Zr2–N5"], "free_energy_at_25_C_kJ_per_mol": {"ωB97M-V": -103.2, "PBE0-D3(BJ)": -81.2, "r²SCAN-D4": -101.6, "LC-ωPBE-D3(BJ)": -96.3, "CCSD(T)": -102.2, "ωB97M-V in C-PCM": -127.5}, "energy_without_thermal_terms_by_ωB97M-V_kJ_per_mol": -162.2, "centre": "Zr2", "centre's_charge": 1.82, "centre's_neighbours": [{"atoms": "Zr2–N5", "group": "NH₃, which leaves", "length_ang": 2.998, "bond_order": 0.11, "charge": -0.84, "hydrogen_bonds_accepted": 1}, {"atoms": "Zr2–F1", "group": "F", "length_ang": 2.009, "bond_order": 0.62, "charge": -0.62, "hydrogen_bonds_accepted": 0, "angle_from_the_leaving_atom": 79}, {"atoms": "Zr2–F3", "group": "F", "length_ang": 1.993, "bond_order": 0.67, "charge": -0.59, "hydrogen_bonds_accepted": 0, "angle_from_the_leaving_atom": 65}, {"atoms": "Zr2–F4", "group": "F", "length_ang": 2.005, "bond_order": 0.63, "charge": -0.61, "hydrogen_bonds_accepted": 0, "angle_from_the_leaving_atom": 81}, {"atoms": "Zr2–O6", "group": "OH₂", "length_ang": 2.325, "bond_order": 0.31, "charge": -0.72, "hydrogen_bonds_accepted": 0, "angle_from_the_leaving_atom": 131}, {"atoms": "Zr2–O8", "group": "OH₂", "length_ang": 2.314, "bond_order": 0.31, "charge": -0.73, "hydrogen_bonds_accepted": 0, "angle_from_the_leaving_atom": 62}, {"atoms": "Zr2–O9", "group": "OH", "length_ang": 2.001, "bond_order": 0.88, "charge": -0.84, "hydrogen_bonds_accepted": 0, "angle_from_the_leaving_atom": 151}], "other_imaginary_modes_counted_as_real_per_cm": ["51i"]}, {"point": "the products' complex", "molecules": "ZrH₄O₃F₃⁻ + NH₄⁺ + H₂O", "free_energy_at_25_C_kJ_per_mol": {"ωB97M-V": -147.8, "PBE0-D3(BJ)": -132.8, "r²SCAN-D4": -150.4, "LC-ωPBE-D3(BJ)": -146.4, "CCSD(T)": -145.9, "ωB97M-V in C-PCM": -177.1}, "energy_without_thermal_terms_by_ωB97M-V_kJ_per_mol": -203.1, "centre": "Zr2", "centre's_charge": 1.81, "centre's_neighbours": [{"atoms": "Zr2–N5", "group": "NH₄, which leaves", "length_ang": 4.202, "bond_order": 0, "charge": -0.62, "hydrogen_bonds_accepted": 0}, {"atoms": "Zr2–F1", "group": "F", "length_ang": 2.055, "bond_order": 0.54, "charge": -0.6, "hydrogen_bonds_accepted": 1}, {"atoms": "Zr2–F3", "group": "F", "length_ang": 2.027, "bond_order": 0.6, "charge": -0.62, "hydrogen_bonds_accepted": 0}, {"atoms": "Zr2–F4", "group": "F", "length_ang": 2.011, "bond_order": 0.63, "charge": -0.61, "hydrogen_bonds_accepted": 0}, {"atoms": "Zr2–O6", "group": "OH", "length_ang": 2.091, "bond_order": 0.62, "charge": -0.9, "hydrogen_bonds_accepted": 1}, {"atoms": "Zr2–O7", "group": "OH₂", "length_ang": 2.358, "bond_order": 0.27, "charge": -0.73, "hydrogen_bonds_accepted": 0}, {"atoms": "Zr2–O9", "group": "OH", "length_ang": 1.999, "bond_order": 0.86, "charge": -0.86, "hydrogen_bonds_accepted": 0}], "imaginary_modes_counted_as_real_per_cm": ["69i"]}], "barrier": {"at_25_C_kJ_per_mol": {"ωB97M-V": 45.9, "PBE0-D3(BJ)": 53.2, "r²SCAN-D4": 46.4, "LC-ωPBE-D3(BJ)": 52.9, "CCSD(T)": 47.5, "ωB97M-V in C-PCM": 49.4}, "range_over_the_methods_kJ_per_mol": 7.3, "that_range_as_percent_of_ωB97M-V's_barrier": 16, "by_ωB97M-V_it_runs": "from the reactants' complex to saddle 1", "its_parts_by_ωB97M-V_kJ_per_mol": {"energy_in_a_vacuum": 84.6, "the_continuum": -47.0, "zero_point_energy": 2.9, "thermal_enthalpy": -3.1, "minus_T_times_entropy": 8.5}, "the_same_rise_by_the_structures'_B3LYP-D4_kJ_per_mol": 55.8}, "rates": [{"celsius": 25, "barrier_by_ωB97M-V_kJ_per_mol": 45.9, "log10_of_the_rate_per_second_in_pure_water": {"ωB97M-V": 4.8, "PBE0-D3(BJ)": 3.5, "r²SCAN-D4": 4.7, "LC-ωPBE-D3(BJ)": 3.5, "CCSD(T)": 4.5, "ωB97M-V in C-PCM": 4.1}}, {"celsius": 80, "barrier_by_ωB97M-V_kJ_per_mol": 47.0, "log10_of_the_rate_per_second_in_pure_water": {"ωB97M-V": 5.9, "PBE0-D3(BJ)": 4.8, "r²SCAN-D4": 5.8, "LC-ωPBE-D3(BJ)": 4.9, "CCSD(T)": 5.7, "ωB97M-V in C-PCM": 5.4}}, {"celsius": 160, "barrier_by_ωB97M-V_kJ_per_mol": 48.7, "log10_of_the_rate_per_second_in_pure_water": {"ωB97M-V": 7.1, "PBE0-D3(BJ)": 6.2, "r²SCAN-D4": 7.0, "LC-ωPBE-D3(BJ)": 6.2, "CCSD(T)": 6.9, "ωB97M-V in C-PCM": 6.7}}], "net_reaction": {"about": "That bond's reaction with the neutral reagent, between separate molecules in the continuum with no explicit water, each at 1 mol/L but for water, which is pure. Against eight measured equilibria, ωB97M-V's net reactions are 28 kJ/mol (109%) too favourable for the four in which HF replaces a borate's OH, and 6 (47%) off on average for the rest.", "smiles": "O + [NH2][Zr]([F])([F])[F] >> N + [OH][Zr]([F])([F])[F]", "free_energy_at_25_C_kJ_per_mol": {"ωB97M-V": -72.9, "PBE0-D3(BJ)": -69.6, "r²SCAN-D4": -74.2, "LC-ωPBE-D3(BJ)": -74.1, "CCSD(T)": -72.3, "ωB97M-V in C-PCM": -71.2}, "energy_without_thermal_terms_by_ωB97M-V_kJ_per_mol": -61.7}, "starts_in_the_search": 10277, "series": ["MF₃–NH₂, in which what changes is the element M", "ZrF₃–NH₂ with each etchant"], "structures_ang": {"the separate cluster": ["N 1.111 -0.563 -0.084", "Zr -0.658 0.401 0.059", "F -1.126 1.073 -1.712", "F -0.545 1.754 1.455", "F -2.010 -0.934 0.532", "H 1.375 -1.161 -0.870", "H 1.853 -0.569 0.619"], "the reactants' complex": ["F -0.856 -3.223 0.729", "Zr -1.167 -1.315 0.241", "F 0.364 -1.280 -1.093", "F -2.249 -0.858 1.860", "N -1.158 1.027 -0.187", "O 0.531 -0.711 1.643", "O 2.202 1.175 0.899", "O 2.025 0.720 -1.779", "O -2.634 -1.479 -1.032", "H -1.104 1.231 -1.189", "H -0.370 1.512 0.250", "H -2.009 1.483 0.156", "H 0.297 -0.546 2.570", "H 2.222 1.092 -0.090", "H 1.525 1.402 -2.254", "H 1.208 -0.007 1.388", "H 1.387 -0.017 -1.644", "H 3.119 1.053 1.188", "H -3.332 -1.258 -1.658"], "saddle 1": ["F -1.385 0.071 -1.201", "Zr 0.344 -0.875 -0.810", "F -0.535 -2.595 -1.303", "F 1.733 -1.830 0.275", "N -1.434 -2.032 1.308", "O 1.347 1.215 -0.981", "O -0.001 2.896 0.672", "O 0.184 0.235 1.214", "O 1.267 -0.994 -2.581", "H -2.265 -2.112 0.718", "H 0.446 3.551 1.231", "H -1.777 -1.888 2.262", "H 0.940 1.965 -0.480", "H -0.086 1.183 1.209", "H -0.531 -0.301 1.617", "H 1.562 1.556 -1.864", "H -0.987 -2.951 1.304", "H -0.799 3.338 0.337", "H 1.975 -0.432 -2.925"], "the products' complex": ["F 1.095 1.058 0.895", "Zr 0.986 -0.979 1.133", "F 2.911 -1.120 0.513", "F 0.810 -2.981 1.047", "N -0.378 2.388 -0.978", "O -1.092 -0.769 1.050", "O 0.736 -1.055 -1.211", "O -1.758 -0.013 -1.373", "O 1.299 -0.907 3.105", "H 0.248 1.995 -0.240", "H 0.179 2.696 -1.783", "H -1.644 -1.464 1.437", "H -0.902 3.188 -0.607", "H 1.421 -0.646 -1.764", "H -0.135 -0.714 -1.530", "H -2.571 -0.384 -1.746", "H -1.692 -0.327 -0.419", "H 1.524 -1.598 3.743", "H -1.036 1.632 -1.269"]}, "run_times": ["search by a learned potential (OrbMol-v2) plus a model of solvation, 5 runs (12 to 19 atoms): 147 to 942 s each on 16 vCPUs (AMD EPYC, Intel Xeon).", "convergence of saddles, with the descents to their ends, by B3LYP-D4 in C-PCM water, in PySCF (19 atoms): 381 s on 8 vCPUs (AMD EPYC).", "relaxation of the lowest candidates by B3LYP-D4 in C-PCM water, in PySCF, 2 runs (19 atoms): 256 to 294 s each on 8 vCPUs (AMD EPYC).", "vibrations by B3LYP-D4 in C-PCM water, in PySCF, 3 runs (19 atoms): 261 to 333 s each on 16 vCPUs (AMD EPYC).", "def2-TZVPD single points in PySCF, in four functionals in SMD water, and in ωB97M-V also in C-PCM and a vacuum, 8 runs (3 to 19 atoms): 14 to 807 s each on 4 vCPUs (AMD EPYC).", "search by a learned potential (OrbMol-v2) plus a model of solvation, 4 runs (3 to 7 atoms): 10 to 141 s each on 4 vCPUs (AMD EPYC).", "relaxation of the lowest candidates by B3LYP-D4 in C-PCM water, in PySCF, 5 runs (3 to 12 atoms): 17 to 133 s each on 4 vCPUs (AMD EPYC, Intel Xeon).", "vibrations by B3LYP-D4 in C-PCM water, in PySCF, 5 runs (3 to 12 atoms): 7 to 235 s each on 4 vCPUs (AMD EPYC, Intel Xeon)."]}